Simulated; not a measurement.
{"material": "amorphous Al₃₇Ta₃₅Hf₂₈ oxide", "nominal_atomic_percent": {"Al": 12.37, "Hf": 9.36, "O": 66.56, "Ta": 11.71}, "how_its_cells_were_made": "The learned potential PET-MAD-S 1.6 cooled 6 melts of about 100 atoms (starting temperature 4100 to 4500 K) at 90 to 99 K/ps, with its pressure corrected to DFT's, to 45% of their starting temperature, and then to 300 K in a few ps. VASP, in r²SCAN+rVV10 without spin, then relaxed each glass's atoms and volume at 0 K. Springs kept the hot anions from pairing. So fast a quench leaves more disorder than a real glass has, and the composition may really crystallise or unmix.", "cell": "Number 4 of 6. One cell's values scatter about the glass's.", "atoms_in_the_cell": {"Al": 12, "Hf": 9, "O": 66, "Ta": 12}, "structure": {"method": "A learned potential's quench, last relaxed in r²SCAN+rVV10 by our DFT code.", "cubic_cell_side_angstrom": 10.767, "positions_angstrom": {"Al": [[8.77, 7.91, 5.78], [3.63, 10.28, 7.19], [10.76, 9.14, 4.21], [0.8, 4.61, 8.44], [0.68, 6.37, 10.67], [9.45, 2.36, 8.79], [0.26, 6.75, 6.39], [5.49, 6.25, 7.68], [3.22, 6.29, 9.96], [1.23, 1.17, 4.13], [2.97, 7.13, 6.91], [0.77, 9.13, 7.47]], "Hf": [[8.57, 6.55, 9.16], [8.9, 10.21, 9.53], [1.88, 1.85, 7.52], [4.8, 3.89, 1.11], [8.83, 8.25, 1.53], [9.29, 4.61, 5.09], [5.51, 1.47, 5.88], [5.27, 7.06, 1.73], [6.66, 1.42, 3.0]], "O": [[1.57, 2.26, 5.48], [9.79, 6.57, 5.06], [2.3, 3.9, 7.39], [8.56, 4.8, 3.22], [8.12, 8.31, 9.96], [2.91, 3.97, 2.32], [5.36, 4.49, 7.14], [5.28, 7.97, 10.63], [9.09, 10.16, 0.83], [4.83, 6.6, 5.98], [1.89, 5.2, 9.72], [3.77, 1.32, 6.87], [6.9, 10.56, 9.3], [8.77, 6.13, 0.63], [3.21, 10.25, 0.87], [2.18, 7.54, 10.65], [9.2, 7.18, 7.38], [6.96, 7.91, 2.01], [5.36, 5.68, 3.39], [1.39, 7.46, 7.73], [3.72, 4.16, 5.04], [0.3, 2.88, 8.47], [9.14, 0.98, 7.7], [7.43, 5.03, 5.67], [0.85, 10.75, 0.97], [9.32, 8.67, 3.38], [9.53, 1.32, 10.19], [9.35, 3.16, 1.14], [6.37, 5.31, 1.03], [3.91, 2.01, 1.1], [5.78, 0.04, 1.85], [5.29, 3.41, 9.96], [2.62, 1.41, 9.33], [10.37, 5.72, 9.35], [1.2, 8.71, 3.03], [9.41, 2.62, 5.53], [3.57, 8.31, 2.08], [4.13, 9.83, 8.82], [0.28, 8.53, 5.84], [6.03, 3.02, 4.54], [6.6, 3.04, 1.83], [8.6, 1.09, 2.62], [10.5, 9.5, 8.77], [6.79, 5.67, 8.76], [0.37, 2.0, 2.85], [0.62, 4.35, 4.06], [0.02, 7.92, 0.74], [7.13, 7.8, 5.22], [0.11, 4.95, 6.73], [0.59, 5.38, 1.36], [6.55, 2.12, 7.47], [1.11, 2.59, 0.63], [1.79, 10.55, 7.24], [2.03, 6.24, 5.67], [3.52, 8.7, 6.37], [4.04, 5.69, 0.59], [10.67, 0.13, 4.7], [4.91, 0.82, 4.02], [7.34, 0.84, 4.96], [5.45, 10.25, 6.43], [3.89, 6.56, 8.37], [4.99, 8.95, 3.91], [8.77, 9.66, 6.12], [2.54, 0.28, 3.38], [8.28, 3.62, 9.03], [6.09, 8.0, 7.73]], "Ta": [[9.94, 1.24, 1.34], [8.11, 4.56, 1.48], [1.97, 4.3, 5.53], [1.12, 3.86, 2.18], [6.43, 3.64, 8.53], [5.75, 9.1, 9.26], [4.18, 10.26, 2.72], [5.63, 4.83, 5.0], [5.5, 8.49, 5.63], [1.73, 8.86, 1.29], [9.04, 0.72, 5.78], [2.43, 1.22, 0.35]]}}, "density": {"method": "The volume that VASP's r²SCAN+rVV10 gave after the learned potential's quench.", "known_error": "It was 4% from the measured density (root mean square) in 45 oxide glasses and dense films.", "g_per_cm3": 6.86}, "thermal_conductivity": {"method": "Calculated by the harmonic theory of Allen and Feldman, in r²SCAN+rVV10 without spin, by our plane-wave PAW DFT code. That relaxed the cell's atoms again at its volume, to 0.003 eV/Å, and found its force constants by perturbation theory, at 500 eV and Γ. They were interpolated to 4×4×4 wavevectors, with the long-ranged forces of the Born charges. A mode's diffusivity sums its couplings to the others by the heat flux, and we gave that sum's delta function a Gaussian's standard deviation of 1.2 meV, which is four spacings of the lower half of the modes. The modes have Bose–Einstein statistics, and the structure is frozen at every temperature. Anharmonicity, the long free paths of sound waves, any electrons' heat and a film's interfaces are left out.", "known_error": "It usually reads low, and it failed its check on films. For about 55 bulk oxide glasses at room temperature, it gave a median 0.8 of the measured value, and 0.65 to 1.1 for eight in ten. About a quarter of those were measured as diffusivities, which we multiplied by our own heat capacities. For 19 oxide and nitride films the median was 0.8 too, but that range was 0.5 to 1.6, and it predicted the changes between one laboratory's films no better than assuming none. In–Zn and In–Ga–Zn oxides read 0.45 to 0.75, and no oxide of Hf or Zr could be checked. Other temperatures are nearly unchecked, and the cold values can be much lower still, as Si₃N₄'s was at 100 K.", "at_300_k_w_per_m_k": 0.768, "along_x_y_and_z_at_300_k_w_per_m_k": [0.813, 0.778, 0.713], "by_temperature_w_per_m_k": {"100 K": 0.374, "150 K": 0.516, "200 K": 0.624, "250 K": 0.706, "300 K": 0.768, "400 K": 0.852, "500 K": 0.902, "600 K": 0.934}}, "dielectric_response": {"method": "Perturbation theory in r²SCAN+rVV10 by our DFT code, on a shifted 2×2×2 mesh, with the ions' part from the harmonic modes at Γ. One soft mode can dominate that part in a cell.", "known_error": "These weren't themselves checked against measurements. In 356 oxide cells both constants were a median 2% above those of a method in VASP, whose static constant erred by about 25% against measured oxides. That one was 1.6 to 1.8 times too high for five of nine films with much La or Zr, and only 0.4 to 0.6 of the four highest measured constants, those of Nb₂O₅, SrTa₂O₆, LaLuO₃ and a bismuth borate.", "electronic_dielectric_constant": 3.8, "static_dielectric_constant": 13.9, "mean_born_charges_e": {"Al": 3.09, "Hf": 5.15, "O": -2.25, "Ta": 5.42}}, "run_times": ["r²SCAN+rVV10 relaxation, perturbation theory with a field and Allen–Feldman sums in our DFT code (99 atoms): 700 s on 16 vCPUs (AMD EPYC)."]}